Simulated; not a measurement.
{"material": "amorphous GeO₂", "defect": "interstitial K", "method": "These results are calculated by density functional theory, in the hybrid HSE06 unless a key names another functional. The film is modelled by 6 periodic cells, with no surface, which were chosen from 11 for a low energy and a wide gap. First the learned potential PET-MAD-S 1.6 quenched them from the melt at about 60 K/ps, with springs to keep hot anions from pairing. r²SCAN then aged each by keeping whichever of over 100 local disturbances lowered it, and r²SCAN+rVV10 relaxed it to zero stress. Plain r²SCAN then relaxed its atoms once more. Each site is a random hollow of a cell. The film only relaxes about the defect, and isn't melted or annealed with it, so an impurity that was there during growth may be bonded otherwise. The search can move the defect by a bond or more, and to another place at each charge. Our plane-wave PAW DFT code relaxed each charge at fixed volume and spin, first in r²SCAN (500 eV) from distorted starts and from the neighbouring charges' structures, and then in HSE06 (450 eV) from the best of those, at the k-point (¼, ¼, ¼), with Γ too for the band edges. Spin–orbit coupling and zero-point motion are left out. Charged cells have Kumagai and Oba's correction, and vertical levels that of Gake et al., both in our own code, with the film's dielectric constants from perturbation theory in r²SCAN, at Γ in one to three of its cells.", "known_error": "In our tests, mostly on vacancies, H and main-group guests in oxides and nitrides, a site's thermodynamic level in HSE06 moved by 0.05 eV in VASP at the same structures (root mean square), by 0.2 in a cell four times as large, and by 0.2 with 60% more starts, which moved a mean of six sites by 0.1. Most hardly moved, and a few by 1 eV or more. Those starts moved HSE06's vertical levels by 0.4 eV, and formation energies in both HSE06 and r²SCAN by 0.2, apart from two sites in Si₃N₄. Where we compared them, HSE06's gaps of such cells lay from about 1.5 eV under measured ones (SiO₂ and AlN) to about 1 over (Nb₂O₅), so whether a level near an edge is in a real film's gap isn't settled.", "check_against_measurements": "In HSE06, eleven vertical levels in amorphous oxides were 0.9 eV from measured absorption, photoemission and detrapping energies (root mean square), which misses our bar of 0.6, though an absorption also has the attraction that these leave out. The error in a change was 1.2 eV, against 2.1 for predicting none. HSE06's thermodynamic levels in two silicate glasses failed against redox potentials in melts: under 80% of pairs were in order, and changes were worse than predicting none. A melt compensates each charge and these cells don't, and the errors follow the defect's charge, by about 1 eV for each unit.", "definitions": "A level is the Fermi level at which two relaxed charges are equal in energy, whatever barrier lies between them. A vertical level keeps the atoms of its first charge, and has no attraction between electron and hole. Each method's edges are its own highest filled and lowest empty levels of the same cell with nothing added. They can be tail states, and they and the film's own traps can lie on the miscoordinated atoms that a fast quench leaves. U is the level at which a charge gains an electron less that at which it loses one. It is given only at sites where every carrier is on or beside the defect, and the spin on the K changes in both steps with no bond between anions made or broken, so its mean needn't be the difference of the mean levels. A carrier counts as spread if under about half of it lies in a sphere of 15 atoms' volume. So small a cell can't hold a shallow, hydrogen-like state. A state with no unpaired electron is spin-restricted. Each method has its own state of each charge, which is the lowest that it found, except that one with a spread carrier has to be 0.7 eV lower to count, and one with a carrier trapped elsewhere 0.5 eV. Charges that weren't tried can be lower, as the film itself can trap further carriers. A bond is any contact within 0.45 Å of the covalent radii's sum that no third atom bridges at over 80°. Formation energies have the Fermi level at the method's own valence edge, and exchange atoms with bcc K. They leave out what the glass itself gained, where undoing the defect shows a gain. If the K held all the change, its formal valence would be the charge. An atom's spin or share is that in its Voronoi cell.", "charges_tried": ["+1", "0"], "site": "3 of 6", "place_angstrom": [6.59, 11.09, 5.93], "the_host_cells_atoms_by_number_of_bonds_in_r2scan": {"Ge": {"4": 36}, "O": {"2": 72}}, "structure_before_relaxing_made_from_the_r2scan_host": {"lattice_angstrom": [[11.871, 0.337, -0.143], [0.337, 11.503, -0.163], [-0.143, -0.163, 11.832]], "positions_angstrom": {"Ge1": [6.49, 5.72, 2.57], "Ge2": [10.63, 5.95, 10.09], "Ge3": [8.64, 4.11, 6.23], "Ge4": [8.66, 0.97, 2.35], "Ge5": [1.53, 6.76, 9.7], "Ge6": [4.38, 7.47, 6.93], "Ge7": [0.75, 2.35, 8.6], "Ge8": [7.07, 1.89, 9.2], "Ge9": [2.0, 2.02, 1.75], "Ge10": [11.28, 3.76, 1.53], "Ge11": [10.43, 9.79, 6.23], "Ge12": [10.94, 9.11, 3.03], "Ge13": [4.74, 0.14, 9.96], "Ge14": [5.95, 2.52, 6.36], "Ge15": [2.96, 2.74, 10.77], "Ge16": [10.2, 1.43, 7.1], "Ge17": [7.87, 9.61, 2.32], "Ge18": [10.35, 2.69, 4.35], "Ge19": [2.46, -0.08, 8.07], "Ge20": [8.98, 5.79, 0.71], "Ge21": [9.36, 3.16, 10.89], "Ge22": [9.09, 7.11, 7.65], "Ge23": [11.99, 11.28, 1.02], "Ge24": [6.32, 7.17, 9.45], "Ge25": [1.17, 9.81, 10.39], "Ge26": [5.7, 9.36, 11.66], "Ge27": [5.48, 4.32, 10.56], "Ge28": [6.53, 2.87, 1.51], "Ge29": [1.08, 4.96, 7.02], "Ge30": [4.41, 2.28, 3.77], "Ge31": [5.75, 7.99, 4.33], "Ge32": [1.73, 9.08, 6.42], "Ge33": [0.99, 6.77, 4.46], "Ge34": [3.48, 6.62, 2.73], "Ge35": [3.84, 4.47, 5.81], "Ge36": [3.2, 8.12, 0.17], "O37": [11.49, 7.48, 3.33], "O38": [11.06, 1.67, 5.58], "O39": [2.1, 1.61, 7.77], "O40": [6.76, 9.13, 3.55], "O41": [5.52, 8.43, 6.01], "O42": [2.46, 7.19, 1.43], "O43": [9.08, 2.77, 7.31], "O44": [4.82, 8.44, 0.72], "O45": [2.28, 10.72, 6.39], "O46": [10.09, 0.27, 1.73], "O47": [4.38, 3.99, 4.21], "O48": [9.88, 4.24, 5.01], "O49": [7.93, 7.46, 8.9], "O50": [0.08, 3.75, 7.76], "O51": [7.67, 6.58, 1.54], "O52": [3.05, 7.05, 10.5], "O53": [8.33, 4.36, -0.11], "O54": [6.54, 6.42, 4.16], "O55": [0.44, 5.8, 10.69], "O56": [4.79, 3.66, 7.03], "O57": [0.74, 8.33, 9.57], "O58": [7.11, 3.57, 5.57], "O59": [8.68, 1.9, 9.9], "O60": [10.59, 2.71, 0.29], "O61": [4.82, 10.84, 11.33], "O62": [4.43, 10.92, 8.32], "O63": [7.86, 1.84, 1.06], "O64": [2.23, 5.81, 3.68], "O65": [4.19, 7.98, 3.56], "O66": [1.06, 0.57, 1.58], "O67": [0.29, 6.03, 5.89], "O68": [5.19, 6.67, 8.23], "O69": [9.32, 8.48, 6.59], "O70": [6.66, 1.46, 7.54], "O71": [6.44, 0.49, 10.02], "O72": [2.78, 1.84, 3.31], "O73": [0.3, 9.51, 2.17], "O74": [10.33, 5.21, 1.71], "O75": [7.35, 9.62, 0.65], "O76": [1.84, 11.0, 9.33], "O77": [2.95, 8.32, 7.47], "O78": [11.46, 2.91, 3.05], "O79": [10.56, 6.72, 8.52], "O80": [6.13, 5.95, 10.69], "O81": [3.72, 4.3, 10.41], "O82": [9.85, 11.31, 6.92], "O83": [3.98, 1.7, 9.82], "O84": [1.92, 5.91, 8.23], "O85": [11.67, 10.81, 11.13], "O86": [1.7, 8.34, 4.85], "O87": [10.59, 10.02, 4.5], "O88": [3.21, 2.17, 0.51], "O89": [3.9, 6.21, 5.83], "O90": [6.46, 3.53, 9.34], "O91": [1.13, 3.53, 1.41], "O92": [9.57, 6.65, 11.31], "O93": [7.99, 11.25, 2.85], "O94": [11.98, 9.39, 6.93], "O95": [5.69, 3.48, 0.15], "O96": [11.3, 1.53, 8.46], "O97": [8.88, 1.99, 3.73], "O98": [5.07, 1.51, 5.2], "O99": [4.82, 5.72, 2.0], "O100": [5.89, 8.75, 10.04], "O101": [9.41, 8.8, 2.23], "O102": [2.19, 4.01, 6.08], "O103": [1.3, 2.78, 10.2], "O104": [5.44, 1.89, 2.43], "O105": [2.25, 9.48, 11.74], "O106": [10.28, 4.25, 9.87], "O107": [7.13, 4.12, 2.59], "O108": [8.41, 5.7, 6.88], "K109": [6.59, 11.09, 5.93]}}, "gap_in_hse06_ev": 5.15, "gap_in_r2scan_ev": 3.84, "levels": [{"charges": "+1/0", "above_valence_edge_in_hse06_ev": null, "below_conduction_edge_in_hse06_ev": null, "notes_on_hse06": ["Here there is no value, as a carrier is spread over the cell at charge 0."]}], "states_in_hse06": [{"charge": "+1", "unpaired_electrons": 0, "lowest_of_the_charges_tried_at_fermi_levels": "throughout the gap", "formation_energy_in_r2scan_ev": -6.03, "correction_included_in_hse06_ev": 0.48, "bonds_of_the_added_K": "O at 2.68, O at 2.73, O at 2.83, O at 2.88, O at 3.05 Å", "unpaired_electrons_tried_in_either_method": [0], "starts": {"HSE06": 1, "r²SCAN": 6}, "largest_force_ev_per_angstrom": 0.009, "relaxed_positions_of_atoms_that_moved_over_0.15_angstrom": {"O69": [9.3, 8.6, 6.67], "K109": [6.96, 10.74, 6.0]}}, {"charge": "0", "unpaired_electrons": 1, "carriers": "some spread over the cell", "bonds_of_the_added_K": "O at 2.67, O at 2.73, O at 2.84, O at 2.90, O at 3.00 Å", "atoms_with_most_spin": [{"atom": "Ge11", "spin": 0.04, "from_the_added_atom_angstrom": 3.6, "bonds": "O at 1.74, O at 1.75, O at 1.78, O at 1.78 Å"}], "unpaired_electrons_tried_in_either_method": [1], "starts": {"HSE06": 2, "r²SCAN": 14}, "largest_force_ev_per_angstrom": 0.01, "relaxed_positions_of_atoms_that_moved_over_0.15_angstrom": {"K109": [6.98, 10.71, 6.02]}}]}